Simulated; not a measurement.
{"formula": "NdPdSn", "space_group": "P-62m", "property": "orbital make-up of the electronic states", "method": {"name": "r²SCAN, with Löwdin's projections of the states", "program": "our DFT code", "known_error": "In our tests on 61 crystals, our DFT code and VASP agreed within 0.05 eV on a centre and 1 point on a share nine times in ten, but another choice of orbitals often changes a share by 10 to 60% of itself, and typically moves a centre by 0.1 eV, or by 0.3 for an early metal's d and 0.7 for a metal's p."}, "notes": ["Our DFT code projects the states on free atoms' orbitals, made orthogonal by Löwdin's method, and our own script averages over energy, so counts and shares are approximate.", "A shell's centre is the mean energy of the middle 80% of its filled states, over all its element's atoms, and its marks are the means around their 10% and 90% points. Its count includes its share of the bonds, so a formally empty shell has one too.", "Energies are from the Fermi level, and states are counted down to −12 eV, or −17 for Nd 5d, Sn 5s and Sn 5p. A shell may have gaps between its marks, so its centre is a mean and needn't be a level. Weight in a distant band can pull a mark far out, and the centre too.", "Densities of states are of both spins, and are converged to about 5%, except beside narrow peaks and in dips. Those at the Fermi level are averaged over about 0.1 eV, so beside a steep edge they take in its tail.", "The rest of the states lies in shells that aren't named, such as most elements' outer s, or in no orbital, as between the atoms. Most metals' empty p shells aren't projected on, so their neighbours' counts and shares take in part of that weight.", "The d shell of Nd is wide enough to take in part of the neighbours' states, so its weight in the filled states and at the Fermi level can be too high.", "These states are calculated without spin–orbit coupling, which would split Sn 5p.", "The remaining notes are on the crystal's structure and ground state.", "Nd is calculated as trivalent, with its 4f electrons held in the core, so their moment and levels are left out. Its PAW file is pslibrary's, regenerated with an added f projector that was set by agreement with VASP.", "The ground state's values with spin–orbit coupling are our DFT code's without it, plus the changes that VASP finds in r²SCAN, since our DFT code can't add it with our PAW files that hold 4f electrons in the core."], "structure": {"cell": {"a": 7.618, "c": 4.128}, "sites": [["Nd", "3f", 0.4117, 0, 0], ["Pd", "1a", 0, 0, 0], ["Pd", "2d", "1/3", "2/3", 0.5], ["Sn", "3g", 0.7491, 0, 0.5]], "relaxed_in": "r²SCAN", "starting_structure": "a calculated one from the Materials Project"}, "values": {"filled_shells": {"Nd 5d": {"electrons_per_atom": 2.2, "centre_eV": -2.43, "lower_mark_eV": -5.9, "upper_mark_eV": -0.5}, "Pd 4d": {"electrons_per_atom": 9.3, "centre_eV": -3.5, "lower_mark_eV": -4.4, "upper_mark_eV": -2.4}, "Sn 5s": {"electrons_per_atom": 1.4, "centre_eV": -7.7, "lower_mark_eV": -9.3, "upper_mark_eV": -3.4}, "Sn 5p": {"electrons_per_atom": 2.8, "centre_eV": -2.7, "lower_mark_eV": -5.1, "upper_mark_eV": -0.7}}, "states_at_the_fermi_level_per_eV_per_atom": 0.32, "mean_states_per_eV_per_atom_in_ranges_from_the_fermi_level": {"−1.5 to 0 eV": 0.51, "−0.3 to 0 eV": 0.3, "0 to 0.3 eV": 0.32, "0 to 1.5 eV": 0.55}, "shares_at_the_fermi_level_percent": {"Nd 5d": 46, "Sn 5p": 21, "Pd 4d": 12, "Sn 5s": 3, "the rest": 17}, "states_at_the_fermi_level_per_eV_per_atom_of_its_element": {"Nd 5d": 0.44, "Pd 4d": 0.12, "Sn 5s": 0.03, "Sn 5p": 0.2}}, "ground_state": {"method": "r²SCAN", "program": "our DFT code", "energy_above_hull_meV_per_atom": 0, "magnetic_order_without_4f_moments": "none"}, "notes_on_the_results": {"notes": ["Within 1.5 eV of the Fermi level the density of states, per eV and atom and averaged over about 0.1 eV, is highest (0.76) at −0.70 eV. It stays above half of that from −1.98 to −0.43 eV, which reaches beyond those 1.5 eV. Within 1.5 eV of the Fermi level it is lowest (0.30) at −0.20 eV."]}, "run_times": {"this_property": ["Our DFT code, r²SCAN single point with density of states (9 atoms, 324 k-points, 1,600-point k-mesh for the density of states): 28 s on 16 vCPUs (AMD EPYC)."]}}